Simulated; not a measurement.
{"formula": "Li2(NH3)8Te2", "space_group": "P-1", "property": "relaxed structure and formation energy", "method": {"name": "r²SCAN+rVV10", "program": "dft", "known_error": "On molecular and organic crystals with hydrogen in our tests, none with a Hubbard U, it put 14 formation energies 0.1 eV per atom below their measured enthalpies, and made volumes 5% too small, on average. Its competing phases and elements may have used any of our builds. Put on one zero, their energies agreed within 0.13 meV per atom in nine of ten, but about one magnetic run in fifty ended in another state."}, "notes": ["The values with spin–orbit coupling rest on a further run, with no atom moved. All the others leave it out.", "The hull is built from a list of measured and predicted phases of these elements, in the same method. Most of those were relaxed by a learned potential and then loosely by DFT, which in a few left the potential's cell as it was.", "The formation energy leaves out zero-point energy, which matters with so much hydrogen, and in our tests those of compounds rich in N–H bonds lay 0.06 to 0.19 eV per atom below their measured enthalpies.", "The cohesive energy is relative to free atoms, and not to free molecules.", "A label such as N1 counts that element's sites, in the structure's order.", "Our list of phases has no other structure of this formula, so none was compared.", "With spin–orbit coupling a gap in r²SCAN+rVV10 is usually too narrow, so it needn't be nearer the real one than the gap without."], "caution": "Some of these results are doubtful; see the notes after them.", "structure": {"cell": {"a": 6.648, "b": 7.193, "c": 8.372, "alpha": 77.09, "beta": 66.33, "gamma": 86.26}, "sites": [["Li", "2i", 0.2021, 0.419, 0.2074], ["N", "2i", 0.0469, 0.6879, 0.5522], ["N", "2i", 0.092, 0.6607, 0.0799], ["N", "2i", 0.2631, 0.1674, 0.1141], ["N", "2i", 0.4713, 0.4829, 0.2519], ["H", "2i", 0.0284, 0.7274, 0.1847], ["H", "2i", -0.0392, 0.6382, 0.0525], ["H", "2i", 0.0355, 0.2285, 0.5166], ["H", "2i", 0.1146, 0.0959, 0.1716], ["H", "2i", 0.1434, 0.6033, 0.4708], ["H", "2i", 0.1516, 0.7781, 0.5623], ["H", "2i", 0.1874, 0.7622, -0.027], ["H", "2i", 0.3359, 0.1439, 0.9878], ["H", "2i", 0.356, 0.0969, 0.1801], ["H", "2i", 0.3941, 0.5303, 0.8589], ["H", "2i", 0.4972, 0.6059, 0.2836], ["H", "2i", 0.4767, 0.3738, 0.3521], ["Te", "2i", 0.3546, 0.0573, 0.6528]], "relaxed_in": "r²SCAN+rVV10", "before_relaxation": {"source": "a measured one from the Crystallography Open Database", "space_group": "P-1", "cell": {"a": 6.763, "b": 7.272, "c": 8.47, "alpha": 77.35, "beta": 66.48, "gamma": 87.82}, "sites": [["Li", "2i", 0.1991, 0.4094, 0.2184], ["N", "2i", 0.0378, 0.7065, 0.5402], ["N", "2i", 0.0946, 0.653, 0.0967], ["N", "2i", 0.258, 0.1687, 0.1156], ["N", "2i", 0.4662, 0.4779, 0.2609], ["H", "2i", 0.0009, 0.7221, 0.1892], ["H", "2i", 0.0085, 0.6165, 0.0334], ["H", "2i", 0.0297, 0.2152, 0.5374], ["H", "2i", 0.1168, 0.0965, 0.1508], ["H", "2i", 0.1178, 0.6025, 0.483], ["H", "2i", 0.142, 0.7894, 0.5559], ["H", "2i", 0.224, 0.7377, 0.0089], ["H", "2i", 0.3317, 0.2064, 0.9826], ["H", "2i", 0.3542, 0.0864, 0.1634], ["H", "2i", 0.4, 0.5104, 0.8521], ["H", "2i", 0.446, 0.6018, 0.2992], ["H", "2i", 0.4827, 0.3754, 0.3561], ["Te", "2i", 0.3629, 0.0455, 0.6567]]}}, "values": {"formation_energy_eV_per_atom": -0.452, "energy_above_hull_meV_per_atom": 0, "cohesive_energy_eV_per_atom": 3.3, "band_gap_eV": 1.78, "gap_is_direct": false, "least_direct_gap_eV": 1.88, "density_g_per_cm3": 1.88, "volume_Å3_per_atom": 9.92, "magnetic_order": "none", "formation_energy_with_spin_orbit_eV_per_atom": -0.452, "band_gap_with_spin_orbit_eV": 1.6, "least_direct_gap_with_spin_orbit_eV": 1.68, "dimensions_of_bonding": 0, "is_polar": false, "nearest_neighbours_Å": {"N–H": 1.02, "Li–N": 2.05, "Te–Te": 2.78}, "neighbours": {"Li": "4 N (1 at 2.05, 1 at 2.07 and 2 at 2.08 Å) [LiN₄ tetrahedron, angles 97 to 122°]", "N1, N2, N3 and N4": "3 H at 1.02 to 1.03 Å and 1 Li at 2.05 to 2.08 Å", "H1": "1 N at 1.02 Å, facing 1 N at 3.08 Å (N–H···N 138°, beyond van der Waals contact)", "H2": "1 N at 1.02 Å, facing 1 N at 2.58 Å (N–H···N 137°)", "H3, H4, H6, H7, H8, H9, H11 and H12": "1 N at 1.02 to 1.03 Å", "H5 and H10": "1 N at 1.02 Å, facing 1 N at 2.43 to 2.47 Å (N–H···N 160 to 163°)", "Te": "1 Te at 2.78 Å"}, "lowest_mixture_of_other_formulas": [{"formula": "NH3", "space_group": "P2_13", "share_of_atoms": 0.889, "formation_energy_eV_per_atom": -0.365, "structure_is_from": "the Materials Project"}, {"formula": "Li2Te", "space_group": "Fm-3m", "share_of_atoms": 0.083, "formation_energy_eV_per_atom": -1.178, "structure_is_from": "the Materials Project"}, {"formula": "Te", "share_of_atoms": 0.028}], "energy_above_that_mixture_meV_per_atom": -30}, "measured": ["Measured at 123 K: a = 6.763 Å, b = 7.272 Å, c = 8.470 Å, α = 77.35°, β = 66.48° and γ = 87.82° (Zeitschrift für Kristallographie - New Crystal Structures 216, 333, 2001; COD 8101060). The relaxed volume is 4.0% smaller. In the measured cell, the relaxed fractional coordinates put every atom but H within 0.18 Å of its measured place, and every H within 0.47 Å. A measured place of H is often rough, above all where it was found with X-rays, which hardly see H and put it too near the atom that it is bonded to.", "Measured: volume 10.34 Å³/atom (123 K, diffraction)."], "notes_on_the_results": {"notes": ["DFT reaches this structure both by itself and after a learned potential has taken the relaxation's first steps. No distortion of lower symmetry was looked for, except any that an order of spins or orbitals brings, so the crystal may be unstable against one.", "The strongest bonds, judged by their lengths, form separate LiN₄H₁₂ and Te₂ groups, and the shortest contact between those is H–H at 2.22 Å. That joins two of one kind of part, and not parts of different kinds. Between atoms other than H it is N–N at 3.19 Å.", "The formation energy is relative to bcc Li, N₂ molecules, H₂ molecules and trigonal Te.", "The relaxed crystal is itself among the listed phases, one from the Materials Project, and the Materials Project or the COD lists a sample in its space group.", "No moments survive from a start with parallel spins.", "The band gap is indirect, from the zone-boundary point k = (0.5, 0, 0.5) to a point near k = (−0.13, 0.11, 0.32). The least direct gap lies at a point near k = (−0.11, 0.11, 0.36). Here k is in the reciprocal axes of the conventional cell.", "In our tests on crystals of molecules, so narrow a gap in r²SCAN+rVV10 was typically 25 to 40% narrower than HSE06's, which may itself be too narrow."]}, "run_times": {"relaxation_and_ground_state": ["The learned potential PET-MAD, first guess at the structure, which DFT may not use (36 atoms): 22 s on 4 vCPUs (Intel Xeon).", "r²SCAN+rVV10 single point, 3 runs (36 atoms): from 6 s (18 k-points) to 11 s (36 k-points, spin-polarised) on 16 vCPUs (AMD EPYC), summing to 26 s.", "r²SCAN+rVV10 relaxation, 3 runs (36 atoms): from 12 s (18 k-points, 7 steps) to 20 s (36 k-points, 10 steps) on 16 vCPUs (AMD EPYC), summing to 48 s.", "r²SCAN+rVV10 single point with band energies, 2 runs (36 atoms, 36 k-points): 9 s (bands at 47 k-points) and 11 s (bands at 141 k-points) on 16 vCPUs (AMD EPYC).", "r²SCAN+rVV10+SOC single point with band energies, 2 runs (36 atoms, 18 k-points): 11 s (with a search for the band edges over many further k-points) and 12 s (bands at 15 k-points) on 16 vCPUs (AMD EPYC).", "Together these used 33 vCPU-minutes."]}}